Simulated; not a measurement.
{"formula": "LaMn7O12", "space_group": "Im-3", "property": "surface energy and work function", "of": {"face": "(1 0 0)", "terminations": ["2 O, with 2 O at 0.11 Å and 4 Mn at 0.55 Å beneath it as cut", "LaMn3O4, with 2 O at 1.31 Å beneath it as cut"]}, "method": {"name": "r²SCAN on a slab", "program": "dft", "known_error": "In our r²SCAN tests on four faces of Fe and Ni, work functions were 0.25 to 1.0 eV too low, and Fe's mean surface energy matched measurement; other magnets' are untested."}, "notes": ["The slab was started in the crystal's magnetic order, and no other was tried at the face.", "The surface stress is rough: in our test on one face of a metal, it went from 0.8 to 1.9 N/m with the mesh and the thickness.", "The moments are sizes, for each element's outermost atoms, however deep those lie. Each is within a sphere whose radius is about 0.4 of its atom's shortest bond, so a change in that bond at the face changes the value by that alone.", "The cut breaks 14.4 Mn–O (1.94 to 1.99 Å) and 7.2 La–O (2.65 Å) bonds per nm², besides 7.2 Mn–O (2.80 Å) contacts, for the two new faces together.", "The slab's two sides differ, so its energy and stress are their means, and any pair of numbers is in the order of the terminations.", "The slab's atoms weren't shaken in DFT, so any distortion that orders the orbitals at the face may have been missed. In our tests with a U on six faces whose ions have a choice of orbitals, shaking lowered two surface energies, by 12 and 23%.", "The slab is bare and stoichiometric. A learned potential (PET-OMat) chose its cut and starting positions, from which r²SCAN relaxed it, with its middle held. A reconstruction may have been missed, and no other thickness was tried.", "The remaining notes are on the crystal's structure and ground state.", "Without a U, r²SCAN can turn an insulating oxide or halide with moments into a metal.", "r²SCAN can give a metal moments that are too large, or that the real one lacks, and can choose the wrong order.", "r²SCAN's large moments on Mn made several metals' volumes over 5% too large in our tests."], "caution": "Some of these results are doubtful; see the notes after them.", "values": {"mean_surface_energy_J_per_m2": 1.48, "work_function_eV": [5.53, 2.59], "mean_tensile_surface_stress_averaged_over_directions_N_per_m": 2.3, "outer_atoms_move_out_from_slab_middle_A": [{"O": -0.1}, {"O": 0.0, "La": -0.08, "Mn": {"least": -0.29, "greatest": -0.04}}], "moment_within_spheres_of_topmost_atoms_μB": [{"Mn": 3.09}, {"Mn": {"least": 3.26, "greatest": 3.96}}], "their_moment_within_spheres_in_the_crystal_μB": [{"Mn": 3.39}, {"Mn": 3.42}]}, "structure": {"cell": {"a": 7.457}, "sites": [["La", "2a", 0, 0, 0], ["Mn", "6b", 0, 0.5, 0.5], ["Mn", "8c", 0.25, 0.25, 0.25], ["O", "24g", 0, 0.176, 0.3093]], "relaxed_in": "r²SCAN", "starting_structure": "a calculated one from the Materials Project", "slab": {"atoms": 60, "thickness_A": 11.2, "surface_cell": {"a": 7.46, "b": 7.46, "gamma": 90.0}}}, "ground_state": {"method": "r²SCAN", "program": "dft", "energy_above_hull_meV_per_atom": 5, "magnetic_order": "ferromagnetic"}, "notes_on_the_results": {"notes": ["Relaxing forms new Mn–O bonds of 2.09 Å in place of severed ones.", "In r²SCAN+U (U = 1.7 eV on Mn) the crystal is a metal. Here it's relaxed and cut without the U, which our slabs keep only for closed shells, or for magnets with a clear gap. The slab's d or f electrons may still have settled in other orbitals than the crystal's, which isn't checked directly.", "Another cut of this face gives 1.5 J/m², as the mean of its two sides.", "The remaining notes are on the crystal's structure and ground state.", "The crystal's relaxation began in space group C2/m with 20 atoms in the primitive cell, and ended within 0.03 Å of the higher symmetry of space group Im-3."]}, "run_times": {"this_property": ["The learned potential PET-OMat, first guess at the structure, which DFT may not use (20 atoms): 6 s on 4 vCPUs (AMD EPYC).", "The learned potential PET-OMat, screening and relaxations of candidate slabs, 4 runs: from 72 s (at most 96 atoms, 1 face) to 3.8 min (at most 148 atoms, 5 faces) on 16 vCPUs (AMD EPYC), summing to 9.8 min.", "r²SCAN relaxation in a fixed cell, 4 runs (spin-polarised, cell with vacuum): from 46 s (40 atoms, 36 k-points, 5 steps) to 4.0 min (80 atoms, 24 k-points, 6 steps) on 16 vCPUs (AMD EPYC), summing to 9.8 min.", "r²SCAN single point, 7 runs (spin-polarised): from 1.8 min (20 atoms, 1,053 k-points) to 7.8 min (60 atoms, 64 k-points, cell with vacuum) on 16 vCPUs, summing to 26 min.", "Together these used 12 vCPU-hours.", "These runs were for 4 cuts of its faces together."]}}